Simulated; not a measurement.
{"formula": "SrCaW2O8", "space_group": "I-4m2", "property": "spin–orbit splittings at the band edges", "method": {"name": "r²SCAN with spin–orbit coupling", "program": "dft", "known_error": "In our tests on 11 semiconductors with no atom heavier than tellurium, r²SCAN's split-off energies were typically 5% under the measured ones (in Carrier and Wei, arXiv:cond-mat/0403409), while its gaps are usually too narrow, and its spin splittings have had only one test against measurement (Sakano et al., arXiv:1205.3005)."}, "notes": ["The bands, and so the gap, were made self-consistent with spin–orbit coupling, with no atom moved.", "The remaining notes are on the crystal's structure and ground state.", "In a wide-gap oxide of Ti, V, Nb, Ta, Mo or W, the gap in r²SCAN is typically 0 to 15% below the measured edge of absorption, by our tests."], "structure": {"cell": {"a": 7.539, "c": 6.753}, "sites": [["Sr", "2a", 0, 0, 0], ["Ca", "2c", 0, 0.5, 0.25], ["W", "2b", 0, 0, 0.5], ["W", "2d", 0, 0.5, 0.75], ["O", "8i", 0.1882, 0, 0.6594], ["O", "8i", 0.3168, 0, 0.0849]], "relaxed_in": "r²SCAN", "starting_structure": "a calculated one from the Alexandria database"}, "values": {"r²SCAN_gap_without_the_coupling_eV": 4.99, "r²SCAN_gap_with_the_coupling_eV": 4.98, "valence_top_at": "Γ", "conduction_bottom_at": "Γ", "valence_spin_splitting_meV": 0, "valence_spin_splitting_coefficient_α_eV_Å": "under 0.05", "conduction_spin_splitting_meV": 0, "conduction_spin_splitting_coefficient_α_eV_Å": "under 0.05"}, "ground_state": {"method": "r²SCAN", "program": "dft", "energy_above_hull_meV_per_atom": 63, "magnetic_order": "none"}, "notes_on_the_results": {"notes": ["Without the coupling, neither edge is a threefold level that lies clear of the other bands, so no split-off energy is given.", "Spins at the valence edge: the band's two branches lie within 1 meV of each other. Near Γ they have no splitting that is linear in k, or one with a coefficient under 0.05 eV Å.", "Spins at the conduction edge: the band's two branches lie within 1 meV of each other. Near Γ they have no splitting that is linear in k, or one with a coefficient under 0.05 eV Å. The fit gives about 0.012, which is too small to be resolved here."]}, "run_times": {"this_property": ["r²SCAN+SOC single point with band energies (12 atoms, 45 k-points, with a search for the band edges over many further k-points): 25 s on 16 vCPUs (AMD EPYC)."]}}